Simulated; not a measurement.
{"formula": "Sc2ZrZn5", "space_group": "I4/mmm", "property": "plasma frequency and Fermi velocity", "method": {"name": "r²SCAN", "program": "The DFT code and BoltzTraP2 26.3.1", "known_error": "In our tests on 28 metals, its plasma frequencies missed the measured ones by 13% in the median and were mostly too high, most of all in the magnets Fe and FeSn, at 1.7 and 2.6 times the measured."}, "notes": ["BoltzTraP2 interpolated the bands from 918 irreducible k-points. The sums over the Fermi surface are at 300 K, without spin–orbit coupling. The plasma frequency is Drude's, unscreened. All electrons are taken to have one mean free path λ, which isn't calculated. Correlations that make electrons heavier are left out.", "These are the figures of the magnetic order that is given, and can change much with that order."], "caution": "The crystal's structure or ground state is in some doubt; see the notes after the results.", "structure": {"cell": {"a": 4.518, "c": 13.403}, "sites": [["Sc", "4e", 0, 0, 0.2602], ["Zr", "2a", 0, 0, 0], ["Zn", "2b", 0, 0, 0.5], ["Zn", "8g", 0, 0.5, 0.1188]], "relaxed_in": "r²SCAN", "starting_structure": "a calculated one from the Alexandria database"}, "values": {"plasma_frequency_eV": 2.75, "rms_fermi_velocity_1e5_m_per_s": 3.13, "resistivity_times_mean_free_path_1e-16_ohm_m2": 23.3, "lowest_plasma_frequency_eV": 2.61, "highest_plasma_frequency_eV": 2.82, "resistivity_times_mean_free_path_along_best_axis_1e-16_ohm_m2": 22.6, "resistivity_times_mean_free_path_along_worst_axis_1e-16_ohm_m2": 24.8, "spin_polarisation_of_current_percent": -16}, "ground_state": {"method": "r²SCAN", "program": "dft", "energy_above_hull_meV_per_atom": 76, "magnetic_order": "ferromagnetic"}, "notes_on_the_results": {"notes": ["The plasma frequency is 2.82 eV in the ab plane and 2.61 along c, with a root mean square of 2.75.", "The resistivity times λ is 22.6 × 10⁻¹⁶ Ω m² in the ab plane and 24.8 along c, with a harmonic mean of 23.3.", "The mean plasma frequency is 1.79 eV for the majority spin and 2.09 eV for the minority spin, which add in squares. In these sums the two spins have 0.37 and 0.14 states per eV and atom, with root-mean-square velocities of 2.38 and 4.57 × 10⁵ m/s. With one relaxation time, the current's spin polarisation is 16%, in favour of the minority spin.", "The remaining notes are on the crystal's structure and ground state.", "DFT often gives a metal weak moments that the real one lacks, so this one's may not be real."]}, "run_times": {"this_property": ["r²SCAN single point with band energies, 7 runs (8 atoms, 800 k-points, spin-polarised): from 12 s (bands at 60 k-points) to 30 s (bands at 918 k-points) on 16 vCPUs (AMD EPYC), summing to 2.5 min.", "BoltzTraP2, band interpolation and Boltzmann transport, 4 runs (8 atoms): from 5 s (7 bands, 338 irreducible k-points) to 9 s (8 bands, 918 irreducible k-points) on 4 vCPUs (Intel Xeon), summing to 26 s.", "Together these used 41 vCPU-minutes."]}}